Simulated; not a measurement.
{"step": "Hf(NH2)F* + H* → Hf(NH2)* + HF*", "face": "HfN(100)", "about": "Part of a network of reactions for the thermal atomic layer deposition of HfN on itself. The slab was cut from the crystal at rev-vdW-DF2's lattice (a = 4.529 Å), and is 6.9 Å thick, with its lowest 50% of atoms held and Hf and N outermost. In rev-vdW-DF2 it had the lowest surface energy of 6 endings with the film's own formula, of 6 low-index faces that aren't polar, each in its smallest cell. In rev-vdW-DF2's tests of this slab with Cl, CO and an adatom, a finer k-mesh than the energies' moved an energy of adsorption by up to 0.02 eV (1.1%), a wider cell (where the site was the same) by 0.01 eV (0.6%), and more held layers by 0.07 eV (3.0%), where the percentages are of those energies' mean size. Its low work function can bring the program's warning of density in the vacuum, but 7.5 Å more vacuum moved the energies of NH₃, NH₂ and Br by at most 0.001 eV (0.1% of their binding). Vibrations are taken on a rigid slab, so by the reduced mass the stretch of a bond to one of its N, other than H's, can be a quarter or more too low.", "method": "Plane-wave PAW DFT in our DFT code. rev-vdW-DF2 made the structures and vibrations, from starts that learned potentials proposed, and r²SCAN+rVV10, optB88-vdW and RPBE are single points on those structures. optB88-vdW is close kin to rev-vdW-DF2, so their agreement shows little, and RPBE has no dispersion, so it binds large fragments too weakly. A star marks what is adsorbed. Each fragment is alone in its cell on a clean face, where a film that grows is crowded and rough. Energies are electronic, with no zero-point energy unless they say so. The slab is Hf40N40, with its lowest 40 atoms held, in a cell of 1.03 nm² by 27.5 Å, with a dipole correction. Its k-mesh is 2×2 shifted for structures and 3×3 for energies, which are extrapolated from a Gaussian smearing of 0.2 eV. Each energy had a search for lower electronic states. rev-vdW-DF2's also tested for a magnet, and the other methods have spin only where it found one. Wavenumbers are with the slab held still, so by the reduced mass the stretch of a bond to one of its atoms is too low, by up to about half where that atom is much the lighter. Reactants and products are each at their lowest found, and apart, from runs that aren't among those timed here. Atoms count as bonded within 1.22 times the sum of their covalent radii plus 0.1 Å, and hollows of different stacking aren't told apart.", "search": "The learned potential PET-MAD began 36 scans and 80 guesses with the bonds half made, and refined the lowest, which it also tried at 24 other places. Another learned potential climbed from 32 copies of the lowest tops. DFT tried 1 of the lowest paths, and a lower one may exist. Moves between sites and conformers are taken to be faster than the step. One calculator jumped between all these structures, which is the likely cause of any warning on its trajectory's energy.", "known_errors": ["Against 15 barriers of small molecules on Ru, Rh, Ir and NiAl, derived from measurements (three are those of functionals that match molecular beams, one of them RPBE), the mean absolute error was 0.41 eV (46% of the mean size) in rev-vdW-DF2, 0.50 (55%) in r²SCAN+rVV10, 0.35 (39%) in optB88-vdW and 0.16 (18%) in RPBE. On average rev-vdW-DF2 put the 7 from the gas 0.56 eV (77%) too low, the 5 splittings on the surface 0.29 eV (31%) too low and the 3 recombinations 0.28 eV (22%) too high. In rev-vdW-DF2, 29 differences between them of over 0.2 eV (0.87 on average) were 58% off, and 86% had the right sign. So rev-vdW-DF2 missed our pass mark (0.2 eV and 25%, with differences under 50% off and 85% right in sign). RPBE met it. Trends between faces are barely tested. No measured case had a halogen, a precursor or a large ligand, or was on Mo or a silicide.", "In all 26 whole reactions that were checked against tabulated enthalpies (of metal halides, carbonyls and RuO₄), all four methods put the way from the gaseous precursor to the film too far uphill, by a mean 1.6 to 1.9 eV a molecule (47% to 57% of the mean size). Their spread doesn't show this error, and how it's shared among the steps is unknown.", "A random 162 steps were searched again on PET-MAD alone, about three times as hard and from another seed. In rev-vdW-DF2 its top was over 0.1 eV lower (about 14% of a typical barrier) in 24, and that much higher in 11. Only 10 of the lower ones were converged saddles that lead to the products, and those were at most 0.5 eV lower.", "As a test of the program alone, VASP made r²SCAN+rVV10 single points on the same structures for 1099 steps of smaller fragments without spin. Its barriers differed from our DFT code's by a mean 0.004 eV (0.6% of their mean size), and by at most 0.03."], "outcome": "On the lowest proposed path DFT couldn't converge this step's saddle, so the barrier is only an estimate, which may be too high or too low. The top is no stationary point: DFT relaxed it with its reacting coordinates held where PET-MAD's path was highest, and with springs on any other bond within the adsorbate that was about to part. ", "in_rev-vdW-DF2": {"apart": {"Hf(NH2)F*": "Hf to 4 Hf and 1 N; F to 1 Hf; N to 1 Hf", "H*": "H to 1 Hf", "Hf(NH2)*": "Hf to 4 Hf and 1 N; N to 1 Hf"}, "at_the_top": {"bonds_to_the_slab_Å": {"Hf1–N(s)": [2.08], "Hf1–Hf(s)": [3.07, 3.09, 3.12, 3.13], "F2–Hf(s)": [2.44], "N3–Hf(s)": [2.31]}, "own_bonds_Å": {"Hf1–N3": 2.16, "N3–H4": 1.03, "N3–H5": 1.03, "F2–H6": 0.95}, "bader_charge_e": -0.15, "bader_charges_e": {"Hf1": 0.68, "F2": -0.79, "N3": -1.35, "H4": 0.35, "H5": 0.34, "H6": 0.62}, "work_function_eV": {"clean": 2.87, "with_it": 2.93}, "d_band_centre_of_the_bonded_atoms_when_clean_eV": 1.44, "moment_of_the_cell_μB": 0.82, "largest_move_of_a_slab_atom_Å": 0.14, "wavenumbers_cm-1": "467i 102i 66 83 95 132 153 164 272 314 441 454 596 615 1452 3299 3353 3380"}}, "notes": ["HF* has no energy, as it relaxed to F* + H*."], "doubts": ["Some of these results are doubtful; see the notes after them."], "notes_on_the_results": {"doubts": ["No minimum was found for HF on this face, so the barrier leaves out the products. With HF as a gas they lie 3.81 eV above the reactants in rev-vdW-DF2, and 0.76 eV above this top, so freeing it takes at least that much more."]}, "run_times": ["a search for a fragment's poses with the learned potential PET-MAD (85 atoms): 455 s on 16 vCPUs (Intel Xeon).", "a search for a step's saddles with the learned potential PET-MAD (86 atoms): 3,211 s on 16 vCPUs (AMD EPYC).", "rev-vdW-DF2 search for a saddle and its ends in our DFT code, with the learned potential PET-MAD choosing the steps, 2 runs (86 atoms): 863 to 11,637 s each on 16 vCPUs (Intel Xeon).", "rev-vdW-DF2 relaxation of a slab in our DFT code (80 atoms): 41 s on 16 vCPUs (AMD EPYC).", "rev-vdW-DF2 single point on a slab in our DFT code, with a search for lower electronic states, 3 runs (80 to 86 atoms): 36 to 1,028 s each on 16 vCPUs (AMD EPYC).", "r²SCAN+rVV10 single point on a slab in our DFT code, with a search for lower electronic states, 2 runs (80 to 86 atoms): 328 to 1,584 s each on 16 vCPUs (Intel Xeon).", "optB88-vdW single point on a slab in our DFT code, with a search for lower electronic states, 2 runs (80 to 86 atoms): 99 to 792 s each on 16 vCPUs (Intel Xeon).", "RPBE single point on a slab in our DFT code, with a search for lower electronic states, 2 runs (80 to 86 atoms): 116 to 578 s each on 16 vCPUs (AMD EPYC, Intel Xeon).", "searches for saddles and their ends with a learned potential, and not DFT (86 atoms): 30 s on one shared H100.", "rev-vdW-DF2 force constants of an adsorbate by finite differences in our DFT code (86 atoms): 1,401 s on 16 vCPUs (AMD EPYC)."]}